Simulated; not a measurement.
{"formula": "TmLuS2Br2", "space_group": "Pmm2", "property": "relaxed structure and formation energy", "method": {"name": "r²SCAN+rVV10", "program": "our DFT code", "known_error": "On layered crystals in our tests, it missed measured formation enthalpies by 0.08 eV per atom and volumes by 1.9% on average. Its competing phases and elements may have used any of our builds. Put on one zero, their energies agreed within 0.13 meV per atom in nine of ten, but about one magnetic run in fifty ended in another state."}, "notes": ["A learned potential took the relaxation's first steps, and DFT finished it. No distortion of lower symmetry was looked for, except any that an order of spins or orbitals brings, so the crystal may be unstable against one.", "The hull is built from a list of measured and predicted phases of these elements, in the same method. Most of those were relaxed by a learned potential and then loosely by DFT, which in a few left the potential's cell as it was.", "A label such as S1 counts that element's sites, in the structure's order.", "Our list of phases has no other structure of this formula, so none was compared.", "Tm is calculated as trivalent, with its 4f electrons held in the core, so their moment and levels are left out. Its PAW file is pslibrary's, regenerated with an added f projector that was set by agreement with VASP.", "Holding 4f in the core leaves false steps in formation energy from one lanthanide to the next. The energy above the hull mostly cancels these steps. A frozen 4f shell overstates the lanthanides' contraction. In our r²SCAN tests against measured cells, insulators' volumes were typically 2% too large with Pr or Nd and 1 to 2% too small with Dy to Tm, against 0.5% too large with Y, La or Lu. Tm's empty 4f level may really lie below the conduction band, and narrow the gap.", "The gap in r²SCAN+rVV10 is usually too narrow, unless a real 4f level lies inside it."], "structure": {"cell": {"a": 3.947, "b": 5.272, "c": 7.994}, "sites": [["Tm", "1a", 0, 0, 0], ["Lu", "1d", 0.5, 0.5, 0.273], ["S", "1b", 0, 0.5, 0.0464], ["S", "1c", 0.5, 0, 0.2291], ["Br", "1b", 0, 0.5, 0.5122], ["Br", "1c", 0.5, 0, 0.7592]], "relaxed_in": "r²SCAN+rVV10", "before_relaxation": {"source": "a calculated one from the Open Quantum Materials Database", "space_group": "Pmm2", "cell": {"a": 3.969, "b": 5.287, "c": 8.984}, "sites": [["Tm", "1a", 0, 0, 0], ["Lu", "1d", 0.5, 0.5, 0.2486], ["S", "1b", 0, 0.5, 0.0472], ["S", "1c", 0.5, 0, 0.2044], ["Br", "1b", 0, 0.5, 0.4631], ["Br", "1c", 0.5, 0, 0.7822]]}}, "values": {"formation_energy_eV_per_atom": -2.268, "energy_above_hull_meV_per_atom": 0, "band_gap_eV": 3.16, "gap_is_direct": true, "least_direct_gap_eV": 3.16, "density_g_per_cm3": 5.67, "volume_Å3_per_atom": 27.72, "magnetic_order_without_4f_moments": "none", "dimensions_of_bonding": 2, "is_polar": true, "nearest_neighbours_Å": {"Lu–S": 2.66, "Tm–S": 2.66, "Lu–Br": 2.75, "Tm–Br": 2.76}, "neighbours": {"Tm": "4 S (2 at 2.66 and 2 at 2.69 Å) and 2 Br at 2.76 Å [TmS₄Br₂ octahedron, angles 85 to 96°]", "Lu": "4 S (2 at 2.66 and 2 at 2.68 Å) and 2 Br at 2.75 Å [LuS₄Br₂ octahedron, angles 85 to 95°]", "S1": "2 Tm at 2.66 Å and 2 Lu at 2.68 Å", "S2": "2 Lu at 2.66 Å and 2 Tm at 2.69 Å", "Br1": "2 Lu at 2.75 Å (92° apart)", "Br2": "2 Tm at 2.76 Å (91° apart)"}, "shortest_distances_of_other_pairs_Å": {"Tm–Tm": 3.95, "Lu–Lu": 3.95, "Tm–Lu": 3.95}, "lowest_mixture_of_other_formulas": [{"formula": "LuSBr", "space_group": "Pmmn", "share_of_atoms": 0.5, "formation_energy_eV_per_atom": -2.229, "structure_is_from": "the Materials Project"}, {"formula": "TmSBr", "space_group": "Pmmn", "share_of_atoms": 0.5, "formation_energy_eV_per_atom": -2.306, "structure_is_by_analogy": true}], "energy_above_that_mixture_meV_per_atom": 0}, "notes_on_the_results": {"notes": ["Through its 4 S and 2 Br, Tm shares edges with 2 Tm and 4 Lu, and corners with 2 Tm (Tm–S–Tm 164°). Through its 4 S and 2 Br, Lu shares edges with 4 Tm and 2 Lu, and corners with 2 Lu (Lu–S–Lu 165°).", "The strongest bonds, judged by their lengths, form layers, and the shortest contact between those is Br–Br at 3.84 Å.", "The formation energy is relative to hcp Tm (taken without spin, though weak 5d moments would lower that metal by about 25 meV per atom in r²SCAN with 4f frozen), hcp Lu (ferromagnetic in r²SCAN+rVV10, unlike the real metal; the moments lower that metal by about 25 meV per Lu atom), orthorhombic S₈ and solid Br₂.", "No moments survive from a start with parallel spins.", "The band gap is direct, at Γ."]}, "run_times": {"relaxation_and_ground_state": ["The learned potential PET-OMat, first guess at the structure, which DFT may not use (6 atoms): 15 s on 4 vCPUs (AMD EPYC).", "Our DFT code, r²SCAN+rVV10 single point (6 atoms, 48 k-points, spin-polarised): 17 s on 4 vCPUs (Intel Xeon).", "Our DFT code, r²SCAN+rVV10 relaxation, 2 runs (6 atoms, 48 k-points): 11 s (2 steps) and 33 s (8 steps) on 4 vCPUs (Intel Xeon).", "Our DFT code, r²SCAN+rVV10 relaxation (6 atoms, 240 k-points, 2 steps): 12 s on 16 vCPUs (Intel Xeon).", "Our DFT code, r²SCAN+rVV10 single point with band energies, 2 runs (6 atoms, 48 k-points): 13 s (bands at 19 k-points) and 15 s (bands at 87 k-points) on 4 vCPUs (Intel Xeon).", "Together these used 10 vCPU-minutes."]}}